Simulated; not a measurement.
{"formula": "Ca2GaVO6", "space_group": "P2_1/c", "property": "relaxed structure and formation energy", "method": {"name": "r²SCAN", "program": "dft", "known_error": "On oxides and halides in our tests, it missed measured formation enthalpies by 0.07 eV per atom and volumes by 1% on average. Its competing phases and elements may have used any of our builds. Put on one zero, their energies agreed within 0.13 meV per atom in nine of ten, but about one magnetic run in fifty ended in another state."}, "notes": ["A learned potential took the relaxation's first steps, and DFT finished it. No distortion of lower symmetry was looked for, except any that an order of spins or orbitals brings, so the crystal may be unstable against one.", "The hull is built from a list of measured and predicted phases of these elements, in the same method. Most of those were relaxed by a learned potential and then loosely by DFT, which in a few left the potential's cell as it was.", "In our tests the cohesive energies of 22 transition metals missed by 0.4 eV per atom on average, and a compound carries its elements' errors in proportion.", "A label such as O1 counts that element's sites, in the structure's order.", "The formation energy is relative to fcc Ca, α-Ga, bcc V and O₂ molecules.", "Our list of phases has no other structure of this formula, so none was compared.", "In our tests on thirteen oxides of pentavalent V, the gap in r²SCAN was from 13% narrower than the measured one to 30% wider, and more often wider."], "structure": {"cell": {"a": 5.296, "b": 5.364, "c": 9.187, "beta": 125.14}, "sites": [["Ca", "4e", 0.2575, 0.0406, 0.7494], ["Ga", "2a", 0, 0, 0], ["V", "2d", 0.5, 0, 0.5], ["O", "4e", 0.1854, 0.0148, 0.2564], ["O", "4e", 0.2547, 0.7058, 0.0365], ["O", "4e", 0.3333, 0.2181, 0.0378]], "relaxed_in": "r²SCAN", "before_relaxation": {"source": "a calculated one from the Alexandria database", "space_group": "P2_1/c", "cell": {"a": 5.36, "b": 5.449, "c": 9.308, "beta": 125.12}, "sites": [["Ca", "4e", 0.2585, 0.0437, 0.7492], ["Ga", "2a", 0, 0, 0], ["V", "2d", 0.5, 0, 0.5], ["O", "4e", 0.1805, 0.0178, 0.2561], ["O", "4e", 0.2543, 0.7039, 0.0385], ["O", "4e", 0.3383, 0.2164, 0.0405]]}}, "values": {"formation_energy_eV_per_atom": -2.797, "energy_above_hull_meV_per_atom": 65, "cohesive_energy_eV_per_atom": 5.67, "band_gap_eV": 2.2, "gap_is_direct": false, "least_direct_gap_eV": 2.27, "density_g_per_cm3": 4.62, "volume_Å3_per_atom": 10.67, "magnetic_order": "none", "dimensions_of_bonding": 3, "is_polar": false, "nearest_neighbours_Å": {"V–O": 1.87, "Ga–O": 1.96, "Ca–O": 2.33}, "neighbours": {"Ca": "10 O (8 at 2.33 to 2.62 and 2 at 3.00 to 3.01 Å) [2 more O at 3.20 Å]", "Ga": "6 O (2 at 1.96, 2 at 1.97 and 2 at 1.98 Å) [GaO₆ octahedron]", "V": "6 O (2 at 1.87 and 4 at 1.88 Å) [VO₆ octahedron]", "O1": "1 V at 1.87 Å, 1 Ga at 1.96 Å (V–O–Ga 157°) and 4 Ca (2 at 2.33 to 2.42 and 2 at 3.00 to 3.01 Å)", "O2": "1 V at 1.88 Å, 1 Ga at 1.98 Å (V–O–Ga 156°) and 3 Ca (1 at 2.35, 1 at 2.56 and 1 at 2.62 Å)", "O3": "1 V at 1.88 Å, 1 Ga at 1.97 Å (V–O–Ga 156°) and 3 Ca (1 at 2.36, 1 at 2.55 and 1 at 2.62 Å)"}, "shortest_distances_of_other_pairs_Å": {"Ca–Ga": 3.1, "Ca–V": 3.1, "Ca–Ca": 3.71, "Ga–V": 3.76}, "lowest_mixture_of_other_formulas": [{"formula": "Ca10V6O25", "space_group": "P-6", "share_of_atoms": 0.683, "formation_energy_eV_per_atom": -3.093, "structure_is_from": "the Materials Project"}, {"formula": "CaGa4O7", "space_group": "C2/c", "share_of_atoms": 0.2, "formation_energy_eV_per_atom": -2.306, "structure_is_from": "the Materials Project"}, {"formula": "CaGa2O4", "space_group": "Pna2_1", "share_of_atoms": 0.117, "formation_energy_eV_per_atom": -2.459, "structure_is_from": "the Materials Project"}], "energy_above_that_mixture_meV_per_atom": 65}, "notes_on_the_results": {"notes": ["Through its 10 O, Ca shares faces with 2 Ca, 2 Ga and 2 V, edges with 4 Ca, 2 Ga and 2 V, and corners with 8 Ca. Through its 6 O, Ga shares faces with 4 Ca, edges with 4 Ca, and corners with 6 V. Through its 6 O, V shares faces with 4 Ca, edges with 4 Ca, and corners with 6 Ga.", "No moments survive from a start with parallel spins.", "The band gap is indirect, from a point near k = (0.28, 0.25, −0.23) to Γ. The least direct gap lies at a point near k = (0.34, 0.32, −0.32). Here k is in the reciprocal axes of the conventional cell."]}, "run_times": {"relaxation_and_ground_state": ["The learned potential PET-OMat, first guess at the structure, which DFT may not use (20 atoms): 10 s on 4 vCPUs (AMD EPYC).", "r²SCAN single point (20 atoms, 48 k-points, spin-polarised): 18 s on 4 vCPUs (AMD EPYC).", "r²SCAN single point (20 atoms, 200 k-points): 11 s on 16 vCPUs (AMD EPYC).", "r²SCAN relaxation (20 atoms, 48 k-points, 5 steps): 7 s on 16 vCPUs (AMD EPYC).", "r²SCAN single point with band energies, 2 runs (20 atoms, 48 k-points): 9 s (bands at 50 k-points) and 12 s (bands at 97 k-points) on 16 vCPUs (AMD EPYC).", "r²SCAN single point with band energies (20 atoms, 48 k-points, bands at 15 k-points): 13 s on 4 vCPUs (AMD EPYC).", "Together these used 13 vCPU-minutes."]}}